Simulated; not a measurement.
{"formula": "Ce2PH2I", "space_group": "P-3m1", "property": "relaxed structure and formation energy", "method": {"name": "r²SCAN", "program": "dft", "known_error": "On compounds other than oxides and halides in our tests, it missed measured formation enthalpies by 0.06 eV per atom and volumes by 1.6% on average. Its competing phases and elements may have used any of our builds. Put on one zero, their energies agreed within 0.13 meV per atom in nine of ten, but about one magnetic run in fifty ended in another state."}, "notes": ["A learned potential took the relaxation's first steps, and DFT finished it. No distortion of lower symmetry was looked for, except any that an order of spins or orbitals brings, so the crystal may be unstable against one.", "The values with spin–orbit coupling rest on a further run, with no atom moved and the spins started along c. All the others leave it out.", "The hull is built from a list of measured and predicted phases of these elements, in the same method. Most of those were relaxed by a learned potential and then loosely by DFT, which in a few left the potential's cell as it was.", "The formation energy leaves out zero-point energy, which matters with so much hydrogen.", "Our list of phases has no other structure of this formula, so none was compared.", "r²SCAN leaves the 4f electron of trivalent Ce at the Fermi level, which can make an insulator a metal. A partly filled 4f shell has several states in r²SCAN, and a calculation can end in one that is up to 0.1 eV per atom above the lowest.", "Its gap is called direct or indirect in the zone of the magnetic cell, which is twice as large as the crystal's primitive cell and folds its bands.", "Beside the open 4f shell of trivalent Ce, Eu or Yb, the gap in r²SCAN usually opens at the 4f levels, and was 4 to 8 times too narrow in our tests on five oxides.", "r²SCAN can choose the wrong magnetic order, or give one to a crystal that really has none.", "The moment on Ce is the spin alone, without the orbital moment, which opposes the spin and is usually larger."], "caution": "Some of these results are doubtful; see the notes after them.", "values": {"formation_energy_eV_per_atom": -1.277, "energy_above_hull_meV_per_atom": 12, "cohesive_energy_eV_per_atom": 4.15, "band_gap_eV": 0.55, "gap_is_direct": true, "least_direct_gap_eV": 0.55, "density_g_per_cm3": 5.85, "volume_Å3_per_atom": 20.82, "magnetic_order": "antiferromagnetic", "kind_of_order_is_decided_in_this_method": false, "net_moment_μB_per_formula_unit": 0.0, "formation_energy_with_spin_orbit_eV_per_atom": -1.27, "band_gap_with_spin_orbit_eV": 0.52, "dimensions_of_bonding": 3, "is_polar": false, "nearest_neighbours_Å": {"Ce–H": 2.38, "Ce–P": 2.95, "H–I": 3.27}, "neighbours": {"Ce": "3 H at 2.38 Å, 3 P at 2.95 Å and 3 I at 3.46 Å", "P": "6 Ce at 2.95 Å", "H": "3 Ce at 2.38 Å", "I": "6 H at 3.27 Å and 6 Ce at 3.46 Å"}, "lowest_mixture_of_other_formulas": [{"formula": "Ce2PH3", "space_group": "P-3m1", "share_of_atoms": 0.5, "formation_energy_eV_per_atom": -1.036, "structure_is_from": "Alexandria"}, {"formula": "CeHI2", "space_group": "P6_3/mmc", "share_of_atoms": 0.333, "formation_energy_eV_per_atom": -1.431, "structure_is_from": "OQMD"}, {"formula": "CeP", "space_group": "Fm-3m", "share_of_atoms": 0.167, "formation_energy_eV_per_atom": -1.767, "structure_is_from": "the Materials Project"}], "energy_above_that_mixture_meV_per_atom": 12}, "structure": {"cell": {"a": 4.098, "c": 8.588}, "sites": [["Ce", "2d", "1/3", "2/3", 0.2056], ["P", "1a", 0, 0, 0], ["H", "2d", "1/3", "2/3", 0.7623], ["I", "1b", 0, 0, 0.5]], "relaxed_in": "r²SCAN", "before_relaxation": {"source": "a calculated one from the Alexandria database", "space_group": "P-3m1", "cell": {"a": 4.014, "c": 8.453}, "sites": [["Ce", "2d", "1/3", "2/3", 0.2035], ["P", "1a", 0, 0, 0], ["H", "2d", "1/3", "2/3", 0.7634], ["I", "1b", 0, 0, 0.5]]}}, "notes_on_the_results": {"notes": ["A run with spin–orbit coupling can settle in several states, so it was started both afresh and from the saved density of a run without the coupling. The start from the density gives the values with the coupling, since it ended 27 meV per Ce atom below the fresh start, which had a gap of 0.50 eV. The run without the coupling on the same k-mesh was started from the saved density too, since a fresh one doesn't reliably find the ground state. These starts can't rule out a still lower state. Each run that read the density was on the DFT code, and its time includes a repeat of the run that saved it.", "Through its 3 P, 3 H and 3 I, Ce shares faces with 6 Ce, edges with 6 Ce, and corners with 6 Ce.", "The formation energy is relative to fcc Ce, black P (measured enthalpies usually start from red P or else from white P, which lies higher), H₂ molecules and solid I₂.", "The magnetic order is undecided, since the states that were compared may fill their orbitals differently."]}, "run_times": {"relaxation_and_ground_state": ["The learned potential PET-MAD, first guess at the structure, which DFT may not use (6 atoms): 17 s on 4 vCPUs (Intel Xeon).", "r²SCAN single point, 6 runs (6 atoms, spin-polarised): from 27 s (108 k-points) to 3.8 min (882 k-points) on 4 vCPUs (Intel Xeon), summing to 12 min.", "r²SCAN single point, 8 runs (12 atoms, spin-polarised): from 27 s (225 k-points, light settings) to 1.8 min (200 k-points) on 16 vCPUs, summing to 7.7 min.", "r²SCAN relaxation, 6 runs (spin-polarised): from 48 s (6 atoms, 882 k-points, 2 steps) to 7.7 min (12 atoms, 200 k-points, 6 steps) on 16 vCPUs (Intel Xeon), summing to 18 min.", "r²SCAN single point (6 atoms, 450 k-points, light settings): 8 s on 4 vCPUs (Intel Xeon).", "r²SCAN single point with band energies, 7 runs (12 atoms, spin-polarised): from 71 s (80 k-points, bands at 138 k-points) to 22 min (216 k-points, bands at 11 k-points) on 16 vCPUs (Intel Xeon), summing to 46 min.", "r²SCAN single point with band energies (12 atoms, 48 k-points, bands at 11 k-points, spin-polarised): 1.7 min on 4 vCPUs (Intel Xeon).", "r²SCAN+SOC single point with band energies, 2 runs (12 atoms, 48 k-points, bands at 11 k-points): 5.7 to 12 min each on 16 vCPUs.", "Together these used 25 vCPU-hours."]}}